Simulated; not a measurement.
{"formula": "ZnSnAsP", "space_group": "I2_12_12_1", "property": "quasiparticle band gap", "method": {"name": "G₀W₀ from r²SCAN, without phonons or spin–orbit coupling, but for the values that name the coupling", "program": "dft", "known_error": "In our tests on 16 semiconductors with heavy atoms, none an oxide, G₀W₀ from r²SCAN missed the measured band gap by 0.2 eV on average without spin–orbit coupling, and by 0.13 with it."}, "notes": ["For the gap with spin–orbit coupling, each band edge is moved as the coupling moves it in r²SCAN.", "The DFT code gives the quasiparticle levels, and our own scripts extrapolate them in plane waves and k-points and interpolate them onto a denser mesh of k-points."], "structure": {"cell": {"a": 5.737, "b": 5.766, "c": 11.557}, "sites": [["Zn", "4c", 0, 0.25, 0.1164], ["Sn", "4c", 0, 0.25, 0.6236], ["As", "4a", 0.779, 0, 0.25], ["P", "4b", 0.25, 0.0169, 0]], "relaxed_in": "r²SCAN", "starting_structure": "a calculated one, made by putting other elements into a structure from the Materials Project or the Crystallography Open Database and relaxing it with the learned potential PET-OMat"}, "values": {"band_gap_eV": 1.14, "gap_type": "direct", "valence_top_at": "Γ", "conduction_bottom_at": "Γ", "least_direct_gap_eV": 1.14, "numerical_error_eV": 0.07, "quasiparticle_weight_at_valence_top": 0.75, "quasiparticle_weight_at_conduction_bottom": 0.76, "gap_between_the_same_states_in_r²SCAN_eV": 0.76, "gap_between_the_same_states_with_bare_exchange_eV": 6.0, "band_gap_with_spin_orbit_eV": 1.08, "least_direct_gap_with_spin_orbit_eV": 1.08}, "ground_state": {"method": "r²SCAN", "program": "dft", "energy_above_hull_meV_per_atom": 5, "band_gap_eV": 0.76, "band_gap_with_spin_orbit_eV": 0.7, "magnetic_order": "none"}, "notes_on_the_results": {"notes": ["On 48 k-points, with the screening and the empty bands cut off at 100 eV, G₀W₀'s gap is an unconverged 1.14 eV. Extrapolating the mesh, from 32 and 48 points, changes that by +0.06 eV. Extrapolating the basis, by runs with harder PAW files and cutoffs of up to 260 eV on a coarser mesh, and by a remainder that is fitted to higher cutoffs in small cells, changes it by −0.07 eV. The numerical error is about ±0.07 eV, mostly from the k-mesh."]}, "run_times": {"this_property": ["G₀W₀@r²SCAN quasiparticle energies with their ground state, 4 runs (8 atoms): from 14 s (4 k-points, 480 bands, 100 eV screening cutoff) to 54 s (32 k-points, 480 bands, 100 eV screening cutoff) on 4 vCPUs, summing to 1.9 min.", "G₀W₀@r²SCAN quasiparticle energies with their ground state, 2 runs (8 atoms): 24 s (4 k-points, 1,882 bands, 260 eV screening cutoff) and 26 s (48 k-points, 480 bands, 100 eV screening cutoff) on 16 vCPUs (AMD EPYC).", "r²SCAN single point with band energies (8 atoms, 128 k-points, bands at 17 k-points): 12 s on 4 vCPUs (AMD EPYC).", "r²SCAN+SOC single point with band energies (8 atoms, 75 k-points, with a search for the band edges over many further k-points): 17 s on 16 vCPUs (AMD EPYC).", "Together these used 26 vCPU-minutes."]}}